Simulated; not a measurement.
{"formula": "LiFe2Br6", "space_group": "C2/c", "property": "magnetic ground state among collinear orders", "method": {"name": "r²SCAN+U+rVV10 (U = 2.5 eV on Fe)", "program": "dft", "known_error": "On oxides and halides with a U in our tests, it told rightly whether a magnet has a net moment or is an antiferromagnet in 158 of 184, missed measured ordered moments by 0.3 μB on average, and gave an order to 10 of 11 that really have none. Its competing phases and elements may have used any of our builds. Put on one zero, their energies agreed within 0.13 meV per atom in nine of ten, but about one magnetic run in fifty ended in another state."}, "notes": ["The moments are spins alone, and a site's is that within a sphere whose radius is about 0.4 of its atom's shortest bond.", "A label such as Br1 counts that element's sites, in the structure's order.", "In our tests on five chlorides and bromides, the gap in r²SCAN with a U was up to 1.5 eV too narrow."], "caution": "Some of these results are doubtful; see the notes after them.", "structure": {"cell": {"a": 9.638, "b": 9.142, "c": 13.19, "beta": 111.12}, "sites": [["Li", "4e", 0, 0.2152, 0.25], ["Fe", "8f", 0.224, 0.1305, 0.916], ["Br", "8f", 0.0638, 0.3376, 0.9155], ["Br", "8f", 0.1117, 0.094, 0.4307], ["Br", "8f", 0.2164, 0.3715, 0.243]], "relaxed_in": "r²SCAN+U+rVV10 (U = 2.5 eV on Fe)", "starting_structure": "a guess, made by putting other elements into another crystal's structure, and relaxing or resizing it with learned potentials"}, "values": {"magnetic_order": "antiferromagnetic", "kind_of_order_is_decided_in_this_method": true, "net_moment_μB_per_formula_unit": 0.0, "site_moments_μB": {"Fe": [3.73, -3.73], "Br1": [0.16, -0.16], "Br2": [0.1, -0.1], "Br3": [0.09, -0.09]}, "list_of_orders": [{"order": "the ground state's order (spins opposed in none of the Fe–Fe pairs at 3.02 Å, all at 4.92 Å and none at 5.52 Å)", "energy_meV_per_magnetic_atom": -3.5}, {"order": "spins opposed in none of the Fe–Fe pairs at 3.02 Å, all at 4.92 Å and half at 5.52 Å", "energy_meV_per_magnetic_atom": -2.1}, {"order": "spins opposed in none of the Fe–Fe pairs at 3.02 Å, none at 4.92 Å and all at 5.52 Å", "energy_meV_per_magnetic_atom": -1.5}, {"order": "spins opposed in none of the Fe–Fe pairs at 3.02 Å, all at 4.92 Å and all at 5.52 Å", "energy_meV_per_magnetic_atom": -0.6}, {"order": "parallel spins", "energy_meV_per_magnetic_atom": 0}, {"order": "spins opposed in all of the Fe–Fe pairs at 3.02 Å, all at 4.92 Å and all at 5.52 Å", "energy_meV_per_magnetic_atom": 110}]}, "ground_state": {"method": "r²SCAN+U+rVV10", "program": "dft", "energy_above_hull_meV_per_atom": 75}, "notes_on_the_results": {"notes": ["By their coarse meshes of k-points, the list's energies can be several meV off.", "The crystal's relaxation moved far from the starting structure.", "Spins are parallel out to 3.02 Å, and opposed in all of the Fe–Fe pairs at 4.92 Å and in none at 5.52 Å. The spins form (001) layers 2.1 to 4.1 Å apart, two up and two down.", "This is the lowest state found from 17 collinear starts. The list's distances and energies, per Fe, are from rougher runs with fewer k-points, on the structure relaxed from parallel spins. With the full k-points, and relaxed only where that promised a gain, this state lies 3.5 meV per Fe below parallel spins. Relaxing this order promised next to no gain, so its structure is the one to which the parallel start relaxed. The list leaves out further states, from +58 up."]}}